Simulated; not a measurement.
{"formula": "K2IrOs3O12", "space_group": "C2", "property": "orbital make-up of the electronic states", "method": {"name": "r²SCAN, with Löwdin's projections of the states", "program": "our DFT code", "known_error": "In our tests on 61 crystals, our DFT code and VASP agreed within 0.05 eV on a centre and 1 point on a share nine times in ten, but another choice of orbitals often changes a share by 10 to 60% of itself, and typically moves a centre by 0.1 eV, or by 0.3 for an early metal's d and 0.7 for a metal's p."}, "notes": ["Our DFT code projects the states on free atoms' orbitals, made orthogonal by Löwdin's method, and our own script averages over energy, so counts and shares are approximate.", "A shell's centre is the mean energy of the middle 80% of its filled states, over all its element's atoms, and its marks are the means around their 10% and 90% points. Its count includes its share of the bonds, so a formally empty shell has one too.", "What a shell has below the lowest energy that is counted, as in the 2s bands of N, O and F, is left out, so its count can be short.", "Energies are from the Fermi level, and states are counted down to −12 eV, or −17 for K 3p. A shell may have gaps between its marks, so its centre is a mean and needn't be a level. Weight in a distant band can pull a mark far out, and the centre too.", "Densities of states are of both spins, and are converged to about 5%, except beside narrow peaks and in dips. Those at the Fermi level are averaged over about 0.1 eV, so beside a steep edge they take in its tail.", "The empty d shell of K isn't projected on, though those of Ca, Sr and Ba are. So the other atoms' figures take in part of that weight, and can read up to about a fifth higher than they would beside one of those three.", "The rest of the states lies in shells that aren't named, such as most elements' outer s, or in no orbital, as between the atoms. Most metals' empty p shells aren't projected on, so their neighbours' counts and shares take in part of that weight.", "These states are calculated without spin–orbit coupling, which would split Ir 5d and Os 5d.", "The remaining notes are on the crystal's structure and ground state.", "Without a U, r²SCAN can turn an insulating oxide or halide with moments into a metal.", "The magnetic orders were compared without spin–orbit coupling, which is strong on Os, and can change which is lowest.", "r²SCAN can give a metal moments that are too large, or that the real one lacks, and can choose the wrong order."], "structure": {"cell": {"a": 12.228, "b": 7.186, "c": 7.1, "beta": 124.63}, "sites": [["K", "4c", 0.1241, 0, 0.3719], ["Ir", "2a", 0, 0.4519, 0], ["Os", "2b", 0, 0.4501, 0.5], ["Os", "4c", 0.2497, 0.7024, 0.0021], ["O", "4c", 0.0714, 0.4463, 0.3266], ["O", "4c", 0.1214, 0.2504, 0.6792], ["O", "4c", 0.1244, 0.6331, 0.6925], ["O", "4c", 0.1267, 0.2511, 0.0683], ["O", "4c", 0.129, 0.6459, 0.0738], ["O", "4c", 0.1854, 0.9497, 0.9348]], "relaxed_in": "r²SCAN", "starting_structure": "a calculated one from the Alexandria database"}, "values": {"filled_shells": {"K 3p": {"electrons_per_atom": 6.0, "centre_eV": -13.43, "lower_mark_eV": -13.5, "upper_mark_eV": -13.4}, "Ir 5d": {"electrons_per_atom": 6.6, "centre_eV": -3.73, "lower_mark_eV": -7.9, "upper_mark_eV": -0.4}, "Os 5d": {"electrons_per_atom": 5.1, "centre_eV": -5.28, "lower_mark_eV": -8.4, "upper_mark_eV": -0.5}, "O 2p": {"electrons_per_atom": 4.8, "centre_eV": -4.38, "lower_mark_eV": -7.8, "upper_mark_eV": -1.6}}, "states_at_the_fermi_level_per_eV_per_atom": 0.33, "mean_states_per_eV_per_atom_in_ranges_from_the_fermi_level": {"−1.5 to 0 eV": 0.41, "−0.3 to 0 eV": 0.42, "0 to 0.3 eV": 0.28, "0 to 1.5 eV": 0.42}, "shares_at_the_fermi_level_percent": {"O 2p": 46, "Os 5d": 35, "Ir 5d": 16, "the rest": 3}, "states_at_the_fermi_level_per_eV_per_atom_of_its_element": {"Ir 5d": 0.92, "Os 5d": 0.69, "O 2p": 0.23}}, "ground_state": {"method": "r²SCAN", "program": "our DFT code", "energy_above_hull_meV_per_atom": 39, "magnetic_order": "antiferromagnetic"}, "notes_on_the_results": {"notes": ["Within 1.5 eV of the Fermi level the density of states, per eV and atom and averaged over about 0.1 eV, is highest (1.00) at −0.60 eV. It stays above half of that from −0.83 to −0.28 eV. Unaveraged, it is under 0.002, as in a gap or a very light band, from about −1.92 to −1.27 eV.", "The remaining notes are on the crystal's structure and ground state.", "The crystal's relaxation began in space group R-3m with 18 atoms in the primitive cell, and didn't keep that symmetry.", "Against the structure on which the magnetic orders were first compared, the lowest one's relaxation shifts atoms by up to 0.34 Å."]}, "run_times": {"this_property": ["Our DFT code, r²SCAN single point with density of states (36 atoms, 100 k-points, 630-point k-mesh for the density of states, spin-polarised): 17 min on 16 vCPUs (Intel Xeon)."]}}